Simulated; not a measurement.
{"formula": "Y6WO12", "space_group": "R-3", "property": "thermal expansion", "method": {"name": "the quasi-harmonic approximation to first order (Grüneisen's relation), by finite displacements in r²SCAN", "program": "The DFT code for the forces and stresses, with our own scripts for the phonons and their sums", "known_error": "In our test of r²SCAN on 31 insulators without moments, mostly simple and all bonded in three dimensions, the mean coefficient near 300 K was typically 9% from the measured one, and nine in ten were within 20%, while the seven whose axes were compared, all uniaxial, were typically 1 × 10⁻⁶/K off along an axis and 4 at worst, which a crystal that expands more may exceed."}, "notes": ["The phonons are frozen waves at one special wavevector, in a supercell of 38 atoms, with the crystal pulled and pushed by up to 0.8%.", "The modes and the stiffness are kept as at 0 K, so above 300 K a real crystal's coefficient usually rises further than these do.", "The full quasi-harmonic approximation, which lets the crystal soften as it swells and here, as a simplification, takes each frequency as a straight line in the strain, tends to overshoot in insulators.", "The listed modes are at the volume of 0 K, and their Grüneisen parameters are for pressure from all sides. A single mode's is less sure than a group's, above all at a low frequency.", "Left out are defects, melting and other changes of phase, and any anharmonicity beyond the modes' shift with strain.", "A mean coefficient is over the directions, and at one temperature unless a range is named. The bulk moduli are Reuss's bound. Those at 0 and 300 K are the static lattice's at those temperatures' volumes, so they have only the softening that comes from swelling. The modes are grouped by frequency, and their Grüneisen parameters are weighted by heat capacity. Those, the thermal pressures and any compliances are at the volume of 0 K with zero-point motion, and the mean coefficient is the thermal pressure over three times the modulus there.", "Wavevectors q are in the reciprocal axes of the conventional cell.", "The values leave out spin–orbit coupling.", "The remaining notes are on the crystal's structure and ground state.", "In a wide-gap oxide of Ti, V, Nb, Ta, Mo or W, the gap in r²SCAN is typically 0 to 15% below the measured edge of absorption, by our tests."], "structure": {"cell": {"a": 9.762, "c": 9.324}, "sites": [["Y", "18f", 0.0419, 0.2545, 0.6439], ["W", "3a", 0, 0, 0], ["O", "18f", 0.0318, 0.2234, 0.4002], ["O", "18f", 0.0374, 0.1824, 0.8878]], "relaxed_in": "r²SCAN", "starting_structure": "a measured one from the Crystallography Open Database"}, "values": {"mean_linear_expansion_at_300_K_1e-6_per_K": 8.1, "expansion_by_axis_at_300_K_1e-6_per_K": {"a": 8.8, "b": 8.8, "c": 6.8}, "thermal_pressure_by_axis_at_300_K_MPa_per_K": {"a": 3.8, "b": 3.8, "c": 3.5}, "compliances_at_0_K_per_TPa": {"S11 + S12": 3.44, "S13": -1.23, "S33": 4.62}, "mean_linear_expansion_by_temperature_1e-6_per_K": {"100 K": 3.8, "200 K": 6.8, "300 K": 8.1, "400 K": 8.8, "500 K": 9.2, "700 K": 9.5, "1000 K": 9.7, "1300 K": 9.8}, "mean_linear_expansion_from_300_to_1000_K_1e-6_per_K": 9.3, "fully_quasi_harmonic_expansion_at_300_K_1e-6_per_K": 8.5, "mean_gruneisen_parameter_at_300_K": 1.54, "mean_frequency_by_third_of_the_modes_cm-1": {"lowest": 144, "middle": 315, "highest": 542}, "gruneisen_parameter_by_third_of_the_modes": {"lowest": 1.9, "middle": 1.4, "highest": 1.2}, "part_of_mean_expansion_by_third_of_the_modes_1e-6_per_K": {"lowest": 4.0, "middle": 2.6, "highest": 1.6}, "thermal_pressure_at_300_K_MPa_per_K": 3.7, "zero_point_swelling_percent_of_volume": 0.65, "volume_at_300_K_Å3_per_atom": 13.65, "density_at_300_K_g_per_cm3": 5.82, "static_bulk_modulus_GPa": 156, "bulk_modulus_at_0_K_GPa": 152, "bulk_modulus_at_300_K_GPa": 150, "heat_capacity_at_constant_pressure_at_300_K_J_per_K_mol_atoms": 20.0, "specific_heat_at_300_K_J_per_g_K": 0.417, "calculated_wavevectors": [{"at": "q = (1/2, 0, 1/2)", "modes_as_cm-1_and_gruneisen_parameter": [[78, 0.5], [88, 2.3], [90, 0.8], [91, 2.7], [106, 1.2], [112, 1.1], [122, 1.6], [126, 3.3], [135, 3.3], [142, 2.4], [148, 2.3], [155, 1.5], [155, 1.1], [179, 1.86], [181, 2.63], [186, 1.56], [203, 1.66], [210, 2.33], [220, 1.72], [235, 2.03], [238, 1.41], [250, 1.59], [255, 1.72], [260, 1.24], [263, 1.4], [282, 1.07], [298, 1.14], [310, 1.48], [332, 1.25], [332, 1.36], [336, 1.51], [339, 1.43], [342, 1.08], [358, 1.44], [367, 1.31], [389, 1.41], [399, 1.22], [401, 1.26], [410, 1.11], [425, 0.93], [438, 1.23], [441, 0.96], [446, 1.12], [453, 1.69], [494, 1.28], [496, 1.27], [529, 1.43], [541, 1.41], [543, 1.13], [554, 1.4], [583, 1.22], [587, 1.18], [620, 1.29], [623, 1.05], [655, 1.14], [679, 1.06], [792, 0.88]]}]}, "measured": ["Measured on Y6WO12 (Fm-3m): density 6000 kg/m³.", "Measured: volume 13.45 Å³/atom (diffraction).", "Measured: volume 13.48 Å³/atom (diffraction)."], "ground_state": {"method": "r²SCAN", "program": "dft", "energy_above_hull_meV_per_atom": 0, "magnetic_order": "none"}, "notes_on_the_results": {"notes": ["As a check, another set that samples the zone more coarsely (one special wavevector, in a supercell of 38 atoms) gives a mean coefficient of 8.5 × 10⁻⁶/K and a mean Grüneisen parameter of 1.61. Along an axis the two sets' coefficients differ by up to 0.4 × 10⁻⁶/K. Both sets were chosen by the learned potentials PET-OMAD and PET-MAD, which give 8.9 and 8.9 × 10⁻⁶/K for the mean coefficient, on structures that the potentials relaxed and DFT didn't.", "In the coarser set of wavevectors, the Grüneisen parameters of the groups of modes differ by up to 0.17, and their mean frequencies by up to 1%.", "No mode at these wavevectors has a negative Grüneisen parameter.", "In DFT the crystal has no imaginary mode at the wavevectors that were calculated for these numbers, near the volume that zero-point motion gives it. It is stable throughout the zone in the learned potentials PET-OMAD, PET-MAD and PET-OMat, on structures that the potentials relaxed and DFT didn't.", "A separate calculation of its harmonic spectrum, by frozen waves, found no imaginary mode at its own wavevectors."]}, "run_times": {"this_property": ["The learned potential PET-OMAD, relaxation, and quasi-harmonic phonons in supercells (19-atom unit cell): 3.3 min on 4 vCPUs (AMD EPYC).", "The learned potential PET-MAD, relaxation, and quasi-harmonic phonons in supercells (19-atom unit cell): 6.1 min on 4 vCPUs (AMD EPYC).", "The learned potential PET-OMat, relaxation, and quasi-harmonic phonons in supercells (19-atom unit cell): 3.4 min on 4 vCPUs (AMD EPYC).", "r²SCAN single point, 28 runs (19 atoms, 100 k-points): 10 to 17 s each on 4 vCPUs (AMD EPYC), summing to 6.2 min.", "r²SCAN single point, 164 runs (38 atoms): from 14 s to 33 s (both of those: 24 k-points) on 16 vCPUs (AMD EPYC), summing to 53 min.", "Together these used 15 vCPU-hours."]}}